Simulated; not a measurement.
{"material": "amorphous Y₀.₆Ti₀.₄O₁.₇ on GaN", "family": "amorphous insulators on GaN and silicon carbide", "design": {"channel": "GaN", "host": "Y", "guest": "Ti", "share": 0.4, "nitrogen": 0}, "what": "one cell of amorphous Y₀.₆Ti₀.₄O₁.₇", "formula": "Ti15Y22O63", "method": "Quenched from the melt with the learned potential PET-MAD, which also gave the vibrations, and relaxed with its cell in r²SCAN (our DFT code). The gap with vibrations is from one snapshot, so its difference from the gap at rest is noisy. A gap is at Γ. It passes over one filled level for every 20 anions, and up to as many empty ones that are spread over fewer than ten atoms. The optical permittivity is from r²SCAN in VASP.", "check_against_measurements": {"summary": "Barriers for holes were compared with 18 photoemission values from three groups, mostly of simple oxides on GaN. A change of insulator within one group's values was 0.63 eV off, against 1.03 eV for predicting no change, but among the metal oxides alone it was hardly better than predicting no change. Barriers for electrons failed the same check (1.6 eV off, no better than no change), and oxynitrides, the interface's own dipole and the other properties are unchecked.", "properties": {"barrier for holes": {"bar": "missed, with an error in a change of 0.63 eV, where 0.5 was allowed and predicting no change gives 1.03", "least_change_taken_as_resolved": "0.65 eV"}}, "failed": {"barrier for electrons": "an error in a change of 1.63 eV, against a bar of 0.50 and 1.60 for predicting no change"}}, "known_limit": "Against 12 measured cases on GaN and SiC, ten of this method's conduction edges were within about 0.8 eV, as often high as low. MgO's was about 3 eV too low, and that of an oxide of Al and Ti 1.5 eV too high. So a change in the barrier for electrons between insulators was no better than predicting none.", "caveats": ["By our own rule, a cell is partly crystallised if its cations' strongest Bragg peak is over half a perfect crystal's. Glassy ones have 0.15 to 0.4 of it, and some lie between.", "The hybrid's gaps of these glasses can miss those of real films by about 2 eV either way. Silica's is 9.9 eV against a measured 8.9 (Afanas'ev and Stesmans, 2000), and MgO's barriers on GaN are 2.3 eV for holes and 0.1 for electrons, against a measured 1.2 and 2.8 (Supardan and colleagues, 2019)."], "quench_ps": 13.8, "partly_crystallised": true, "density_g_cm3": 4.528, "optical_permittivity_zz": 4.225, "gap_ev": {"r2scan": 3.734, "hse06": 4.952, "dielectric_dependent_pbe0": 5.524, "dielectric_dependent_pbe0_with_vibrations": 5.119}, "cations": {"Ti": {"anions_around": 5.133, "median_bond_angstrom": 1.887}, "Y": {"anions_around": 7.045, "median_bond_angstrom": 2.327}}, "largest_force_left_ev_angstrom": 0.331, "structure_from_learned_potential": {"lattice_angstrom": [[11.185, 0.0, 0.0], [0.0, 11.185, 0.0], [0.0, 0.0, 11.185]], "sites_fractional": [["O", 0.1041, 0.7499, 0.3907], ["Ti", 0.1115, 0.6561, 0.26], ["Y", 0.9237, 0.6901, 0.0556], ["Ti", 0.5101, 0.0034, 0.8564], ["O", 0.4437, 0.3761, 0.8763], ["O", 0.4833, 0.1095, 0.9841], ["O", 0.7618, 0.6771, 0.845], ["Ti", 0.3327, 0.6849, 0.5356], ["Ti", 0.9271, 0.9892, 0.6428], ["Y", 0.6507, 0.3625, 0.8242], ["O", 0.2491, 0.8194, 0.6054], ["O", 0.8357, 0.288, 0.4965], ["Ti", 0.4756, 0.4691, 0.0125], ["Y", 0.305, 0.7646, 0.9811], ["O", 0.2536, 0.9681, 0.9986], ["O", 0.3788, 0.31, 0.4253], ["O", 0.4715, 0.6126, 0.9383], ["O", 0.2853, 0.2005, 0.1991], ["Y", 0.4223, 0.9325, 0.597], ["O", 0.8137, 0.5335, 0.4678], ["Y", 0.6433, 0.7782, 0.9876], ["Ti", 0.4543, 0.8525, 0.2643], ["O", 0.0609, 0.0102, 0.311], ["O", 0.023, 0.2153, 0.1736], ["O", 0.5819, 0.1925, 0.5284], ["Y", 0.4078, 0.5798, 0.29], ["O", 0.9403, 0.6232, 0.6451], ["Y", 0.7008, 0.2425, 0.3438], ["O", 0.604, 0.4066, 0.4218], ["Y", 0.8416, 0.0406, 0.9241], ["O", 0.0371, 0.0865, 0.5747], ["O", 0.2768, 0.4625, 0.0498], ["Y", 0.9876, 0.1828, 0.4049], ["O", 0.7808, 0.003, 0.5498], ["O", 0.9993, 0.5937, 0.8853], ["O", 0.824, 0.1028, 0.3344], ["O", 0.1579, 0.8261, 0.8572], ["Ti", 0.1242, 0.9812, 0.8983], ["O", 0.3492, 0.3447, 0.6558], ["O", 0.6371, 0.4342, 0.9999], ["O", 0.6616, 0.9717, 0.9281], ["Y", 0.1776, 0.3563, 0.2012], ["Y", 0.3256, 0.2249, 0.8133], ["O", 0.3094, 0.0384, 0.4879], ["O", 0.8959, 0.2525, 0.9368], ["O", 0.8413, 0.8609, 0.0424], ["Ti", 0.6007, 0.0651, 0.0978], ["O", 0.0235, 0.0154, 0.028], ["O", 0.5958, 0.9729, 0.6893], ["Ti", 0.8813, 0.4226, 0.5678], ["O", 0.2237, 0.5825, 0.6176], ["O", 0.8321, 0.1267, 0.7283], ["Y", 0.8871, 0.9809, 0.2019], ["O", 0.604, 0.1856, 0.7793], ["O", 0.7414, 0.6453, 0.0927], ["O", 0.12, 0.3142, 0.3804], ["O", 0.8254, 0.4236, 0.7334], ["O", 0.9539, 0.6274, 0.2539], ["O", 0.1584, 0.3657, 0.8462], ["Ti", 0.1535, 0.4906, 0.9446], ["O", 0.5788, 0.9088, 0.1535], ["O", 0.3406, 0.9606, 0.2491], ["O", 0.5688, 0.4526, 0.6619], ["O", 0.99, 0.8506, 0.5766], ["O", 0.4954, 0.4571, 0.1769], ["Y", 0.006, 0.2545, 0.7678], ["Y", 0.1488, 0.9297, 0.469], ["Y", 0.907, 0.7086, 0.448], ["Y", 0.614, 0.5973, 0.5129], ["O", 0.1318, 0.7135, 0.1087], ["Ti", 0.4984, 0.345, 0.5309], ["Y", 0.1797, 0.0503, 0.1573], ["O", 0.8049, 0.3514, 0.2037], ["Ti", 0.6733, 0.1086, 0.6538], ["O", 0.5902, 0.6421, 0.3278], ["Ti", 0.7073, 0.897, 0.4438], ["O", 0.1467, 0.1285, 0.8199], ["O", 0.9689, 0.9521, 0.7969], ["Ti", 0.9203, 0.3076, 0.0917], ["O", 0.0306, 0.4331, 0.0696], ["O", 0.8182, 0.85, 0.3344], ["Y", 0.3938, 0.5272, 0.7472], ["O", 0.2384, 0.6061, 0.8584], ["O", 0.4062, 0.5331, 0.4876], ["O", 0.761, 0.1061, 0.0966], ["O", 0.4654, 0.8538, 0.8969], ["O", 0.2108, 0.5301, 0.3085], ["O", 0.0345, 0.3756, 0.6047], ["Y", 0.3988, 0.1347, 0.3436], ["O", 0.3691, 0.7602, 0.3938], ["O", 0.46, 0.7073, 0.6317], ["O", 0.5468, 0.9279, 0.41], ["Y", 0.6856, 0.5133, 0.2078], ["Y", 0.1108, 0.7145, 0.7136], ["Ti", 0.8701, 0.583, 0.7847], ["O", 0.5631, 0.1495, 0.2346], ["O", 0.7231, 0.7637, 0.5289], ["O", 0.405, 0.7356, 0.1595], ["O", 0.3853, 0.0506, 0.7527], ["Y", 0.2218, 0.41, 0.5099]]}, "structure_after_r2scan": {"lattice_angstrom": [[10.81, 0.491, -0.088], [0.491, 11.316, 0.236], [-0.088, 0.236, 11.066]], "sites_fractional": [["O", 0.0565, 0.7659, 0.3501], ["Ti", 0.0887, 0.649, 0.2467], ["Y", 0.9017, 0.6452, 0.0305], ["Ti", 0.5164, 0.0157, 0.8453], ["O", 0.508, 0.3942, 0.8998], ["O", 0.4842, 0.1131, 0.984], ["O", 0.7715, 0.6641, 0.845], ["Ti", 0.3168, 0.6747, 0.5347], ["Ti", 0.9346, 0.0291, 0.6459], ["Y", 0.6981, 0.3231, 0.8079], ["O", 0.2078, 0.8044, 0.5809], ["O", 0.8459, 0.2577, 0.4934], ["Ti", 0.5891, 0.4996, 0.0087], ["Y", 0.3287, 0.7734, 0.9745], ["O", 0.2775, 0.9569, 0.01], ["O", 0.3637, 0.315, 0.4297], ["O", 0.5052, 0.6297, 0.9269], ["O", 0.2251, 0.1961, 0.2764], ["Y", 0.3568, 0.9124, 0.6664], ["O", 0.8138, 0.5218, 0.4629], ["Y", 0.6439, 0.7801, 0.966], ["Ti", 0.4526, 0.8343, 0.2664], ["O", 0.0617, 0.0003, 0.2641], ["O", 0.0093, 0.2306, 0.1599], ["O", 0.5721, 0.1954, 0.5104], ["Y", 0.4057, 0.5582, 0.2773], ["O", 0.9548, 0.654, 0.6315], ["Y", 0.6895, 0.2359, 0.336], ["O", 0.6004, 0.4141, 0.4099], ["Y", 0.8634, 0.0216, 0.9097], ["O", 0.0281, 0.0236, 0.5131], ["O", 0.2606, 0.4617, 0.0955], ["Y", 0.9936, 0.1634, 0.3646], ["O", 0.7661, 0.0028, 0.5501], ["O", 0.0108, 0.59, 0.8615], ["O", 0.8268, 0.0959, 0.3125], ["O", 0.2127, 0.8701, 0.809], ["Ti", 0.1775, 0.0194, 0.8808], ["O", 0.3675, 0.3546, 0.6658], ["O", 0.7418, 0.4196, 0.9701], ["O", 0.672, 0.962, 0.8906], ["Y", 0.1388, 0.367, 0.2191], ["Y", 0.3678, 0.2498, 0.8538], ["O", 0.3014, 0.0198, 0.5085], ["O", 0.8818, 0.2346, 0.9308], ["O", 0.8442, 0.8307, 0.0386], ["Ti", 0.5888, 0.0542, 0.1099], ["O", 0.044, 0.0029, 0.9944], ["O", 0.5511, 0.9788, 0.6672], ["Ti", 0.9185, 0.3847, 0.5278], ["O", 0.2201, 0.5795, 0.6317], ["O", 0.796, 0.1325, 0.726], ["Y", 0.8839, 0.9452, 0.2027], ["O", 0.564, 0.1801, 0.7688], ["O", 0.7067, 0.6178, 0.0841], ["O", 0.0366, 0.3654, 0.4022], ["O", 0.851, 0.426, 0.7176], ["O", 0.9304, 0.6032, 0.247], ["O", 0.2105, 0.4018, 0.8583], ["Ti", 0.1683, 0.5137, 0.9646], ["O", 0.5641, 0.8942, 0.1411], ["O", 0.3324, 0.9591, 0.2607], ["O", 0.583, 0.4419, 0.6586], ["O", 0.9449, 0.8967, 0.7353], ["O", 0.5447, 0.4671, 0.1614], ["Y", 0.043, 0.2842, 0.8185], ["Y", 0.1834, 0.91, 0.4065], ["Y", 0.8949, 0.694, 0.4465], ["Y", 0.6072, 0.5928, 0.5274], ["O", 0.1056, 0.6723, 0.0846], ["Ti", 0.4918, 0.3565, 0.5302], ["Y", 0.179, 0.0763, 0.1307], ["O", 0.7935, 0.3498, 0.2097], ["Ti", 0.647, 0.0998, 0.6397], ["O", 0.5715, 0.6573, 0.3362], ["Ti", 0.6877, 0.8886, 0.4667], ["O", 0.1909, 0.1815, 0.9377], ["O", 0.0425, 0.0995, 0.7599], ["Ti", 0.8875, 0.3234, 0.0706], ["O", 0.0067, 0.4361, 0.0451], ["O", 0.7939, 0.8455, 0.3477], ["Y", 0.404, 0.5261, 0.7686], ["O", 0.2497, 0.6292, 0.8766], ["O", 0.405, 0.5278, 0.4871], ["O", 0.7501, 0.0698, 0.0826], ["O", 0.4692, 0.8633, 0.8671], ["O", 0.1944, 0.5322, 0.3253], ["O", 0.0602, 0.3488, 0.6309], ["Y", 0.3946, 0.1195, 0.3786], ["O", 0.3336, 0.7481, 0.3823], ["O", 0.4435, 0.6987, 0.6382], ["O", 0.5343, 0.9163, 0.3993], ["Y", 0.7188, 0.5286, 0.2626], ["Y", 0.1058, 0.7322, 0.7358], ["Ti", 0.879, 0.5803, 0.7558], ["O", 0.5481, 0.1407, 0.2406], ["O", 0.7162, 0.748, 0.5481], ["O", 0.3942, 0.7252, 0.1602], ["O", 0.3387, 0.0682, 0.7861], ["Y", 0.213, 0.4147, 0.5288]]}, "run_times": ["r²SCAN and HSE06 on the channel's crystal in our DFT code (4 atoms): 11 s on 16 vCPUs (Intel Xeon).", "melt, quench and vibrations of the glass with PET-MAD, 6 runs (100 atoms): 2,021 to 2,573 s each on 4 vCPUs (AMD EPYC).", "r²SCAN relaxation of the glass in our DFT code, 6 runs (100 atoms): 117 to 569 s each on 16 vCPUs (AMD EPYC, Intel Xeon).", "levels of the glass in our DFT code, once with HSE06 and twice with dielectric-dependent PBE0, 6 runs (100 atoms): 233 to 410 s each on 16 vCPUs (AMD EPYC, Intel Xeon).", "melt and quench of the insulator on the channel with PET-MAD, 10 runs (285 atoms): 504 to 1,901 s each on 16 vCPUs (AMD EPYC, Intel Xeon).", "r²SCAN relaxation of the stack in our DFT code, 10 runs (375 atoms): 374 to 1,716 s each on 16 vCPUs (Intel Xeon)."]}